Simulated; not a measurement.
{"defect": "a dangling bond on Si, backed by three O", "passivant": "NH₂", "place": "4.6 Å into the amorphous SiO₂ from interface 1, the Si face, (0001), of 4H-SiC under SiO₂", "stack": "SiO₂ on the polar faces of 4H-SiC", "series": ["one dangling bond's passivants (at H189, a dangling bond on Si, backed by three O) in a stack of SiO₂ on the polar faces of 4H-SiC, by the passivant", "NH₂ on the dangling bonds in a stack of SiO₂ on the polar faces of 4H-SiC"], "model": "The clean cell has 282 atoms and is 11.1 × 11.1 Å in the plane. It repeats 15 Å of 4H-SiC and 11 Å of amorphous SiO₂, with no vacuum. In the plane the 4H-SiC has r²SCAN's lattice constant (a = 3.078 Å). The film is one small, fully bonded network of about 2.2 g/cm³, which stands in for the glass. Interface 1 has 11 Si–O bonds to the film, with one C adatom on three Si. Interface 2 has eight C–Si and three C–O bonds to the film. The cell is one of 48 networks that were annealed by switching bonds under a model of springs, with eight H atoms on chosen sorts of site. The learned potential PET-MAD relaxed the lowest, and r²SCAN chose among eight for a low energy, a clean gap, a small field in the channel and a usual density. The cell was aged until 47 anneals and pushes with PET-MAD proposed nothing that r²SCAN put 0.01 eV lower. r²SCAN then relaxed its atoms and its period. A real interface has many local structures, and this is only one.", "method": "Plane-wave PAW DFT in our DFT code, with waves that fade out about a cutoff of 510 eV and end at 561, the one k-point (¼, ¼, ¼) and 0.01 eV of Gaussian smearing. The meta-GGA r²SCAN and the screened hybrid HSE06 each relaxed all the atoms, at a fixed lattice. The learned potential PET-MAD, which knows no charge, relaxed 12 starts of the bare defect and 62 with the passivant, and proposed their forms. Rough neutral single points, and then the relaxed states' orbitals, suggested which charges could be stable with the Fermi level between about -1.6 and 4.7 eV on HSE06's scale below. No charge past ±4 was tried, nor past ±2 in a cell that differs from the clean one only by an O atom or an added H. r²SCAN relaxed the likeliest forms, and any that were built by rule, with the charge +1, 0 or −1 when bare and +2, +1 or 0 with the passivant. In each charge that the passivated one held, it also relaxed any new form among the lowest two that another learned potential found from those forms and 32 or more distortions. For the passivated defect that search had two rounds, whose starts and forms are counted together, repeats included. The second had more and other distortions, and handed up to twice as many forms to r²SCAN. HSE06 relaxed the lowest of them, and further starts. Each charge's lowest state was then solved again with a free spin and a search for lower electronic states. A charge counts only if it stays at the defect, and its periodic images are removed by this study's own solution of Komsa and Pasquarello's model for layered dielectrics. The single points are only of the charges that HSE06 holds. So small a cell can't show a shallow level. A layer's band edges are calculated apart, in the same functional on a k-mesh, and lined up by the potential at its inner atoms. They are the bulk material's, and lack a thin layer's confinement, though a monolayer's are those of the lone sheet. A crystal's have r²SCAN's shift from spin–orbit coupling, which nothing else has, and a glass's lie in the tails of its bands. No energy has vibrations or temperature.", "known_errors": "Against 10 measured activation energies of H₂'s reaction with dangling bonds and of the H's loss, with zero-point terms, HSE06 was 0.35 eV off on average (16% of their size). That missed our marks, but beat predicting no change between like cases. The others' mean misses were: HISS 0.36 eV (17%), r²SCAN 0.39 eV (18%). At the Si and Ge of a channel, its barriers counted from H₂ in the gas were on average 0.33 eV too low (21%), and its energies to free an H atom 0.48 eV too high (18%). Some of the measured barriers count from H₂ dissolved in the oxide, which could move that first error by 0.1 eV (6%) either way. Those are all in Si, SiGe, SiC or SiO₂, and no other material's, passivant's or step's energy was checked. r²SCAN's anharmonic X–H stretches were on average 2.6% from 12 measured ones, some of them on free surfaces. That failed our check, as it did no better between like cases than predicting no change. Against 10 measured levels of dangling bonds at Si and SiC under SiO₂, HSE06 was 0.58 eV off on average (28% of the gap). That failed our check, as it did no better between like cases than predicting no change. On Si its +1/0 levels were on average 0.31 eV too low (28%), and its 0/−1 levels 0.13 eV too high (12%). On SiC those of a C adatom over a second-layer C, which may not be the measured centre, were 2.01 eV too high (62%). On the hollow site, which was tried afterwards, its +1/0 level was 0.43 eV too low (13%), and its 0/−1 level 0.92 eV too high (28%). Against 46 measured levels of main-group defects in bulk crystals, placed in the middle of such stacks' channels, HSE06 gave a value for 43, and was 0.13 eV off on average (7% of the gap). That missed our marks, but beat predicting no change between like cases. Against 24 measured levels of transition metals placed likewise, HSE06 was 0.18 eV off on average (13% of the gap). That passed our check. Against 9 measured levels in insulators, which are less surely assigned, HSE06 gave a value for 7, and was 0.54 eV off on average (8% of the insulator's calculated gap), mostly too low. That missed our marks, but beat predicting no change between like cases. Against 36 measured valence offsets at insulators, HSE06 was 0.73 eV off on average (36% of their size), mostly too low. That missed our marks, but beat predicting no change between like cases. HSE06's isotropic hyperfine couplings were a median of 22% from 9 measured ones. That missed our marks, but beat predicting no change between like cases. This stack's HSE06 barrier for holes from 4H-SiC into amorphous SiO₂, at its (0001) face, is 0.64 eV (23%) under the median of 4 laboratories' measurements, which span 1.1 eV. This stack's HSE06 barrier for electrons from the valence edge of 4H-SiC into amorphous SiO₂, at its (0001) face, is 0.72 eV (12%) under one laboratory's measurement. A 4×4 k-mesh moved r²SCAN's formation energies of seven defects by up to 0.03 eV (about 1%) in a stack on Si that is 12 Å wide, and a Si vacancy's by 0.18 eV (about 5%) in one of 11 Å. The search for forms had one round unless the method says two, and it can miss a lower one, above all in a glass. After one round, a harder search put some charge over 0.1 eV lower in r²SCAN in 18 of 70 random defects, by 0.55 eV on average (19% of those formation energies) and up to 1.3. After two, a third round did so in 8 of 50 others, by 0.47 eV on average (23% of those formation energies) and up to 1.0. A state with fewer than two unpaired electrons had our DFT code's light search for lower electronic states, and its standard one lowered none of 180 such states. In 139 defects, VASP's r²SCAN levels on the same structures differed by 0.02 eV on average (0.8% of the first layer's HSE06 gap). In 73 cases drawn at random, a wider search from another seed found a passivated form over 0.1 eV lower in r²SCAN for 21, by up to 3.44 eV (74% of its binding energy). In 69 cases, VASP's r²SCAN binding energy on the same structures differed by 0.03 eV on average (0.5%).", "notes": ["The stack was built round an H atom at this site, so a larger passivant may have less room than one that was there as the insulator grew.", "In each charge the search preferred forms in which the passivant stays as a cap on that atom. One with other bonds can be lower.", "Bare: The defect may have further levels in its own layer's wider gap, since a charge whose orbital lies in the bands of 4H-SiC can't be kept on it here.", "With the passivant: None of the other charges that were tried gave HSE06 a deep level in that range. This cell can't show a shallow level.", "With the passivant: The defect may have further levels in its own layer's wider gap, since a charge whose orbital lies in the bands of 4H-SiC can't be kept on it here."], "conventions": "Edges, levels and orbitals count from each functional's own valence edge of 4H-SiC, where that layer comes nearest to the bare defect. A built-in field makes that edge vary with depth, which moves any energy that changes the charge. A binding energy is what it takes to remove the passivant, and a reaction energy is negative where passivation gives energy off. An energy at an edge or at mid-gap has the Fermi level there in 4H-SiC, and each defect in its lowest held charge. Atoms keep their numbers in the clean stack, added ones follow those, and z runs across the layers. Each near atom is at its periodic image nearest the defect, so a bond may cross the cell's edge. An IAO charge is an atom's charge in our DFT code's intrinsic atomic orbitals.", "band_edges_eV": {"HSE06": {"4H-SiC": {"valence": 0.0, "conduction": 3.13}, "amorphous SiO₂": {"valence": -2.35, "conduction": 5.12}}, "HISS": {"4H-SiC": {"valence": 0.0, "conduction": 3.67}, "amorphous SiO₂": {"valence": -2.7, "conduction": 5.84}}, "TASK": {"4H-SiC": {"valence": 0.0, "conduction": 2.96}, "amorphous SiO₂": {"valence": -2.17, "conduction": 6.33}}, "r²SCAN": {"4H-SiC": {"valence": 0.0, "conduction": 2.6}, "amorphous SiO₂": {"valence": -1.92, "conduction": 4.44}}, "G₀W₀ from HSE06, in the bulk crystal, on HSE06's scale, with no like correction to the defect's levels": {"known_error": "G₀W₀'s edges aren't shown to be better than the hybrids'. It has no vertex terms or vibrations, its gap of Si is 1.41 eV, or 26% over the 1.12 measured at room temperature, and a start from r²SCAN made seven crystals' gaps 6 to 15% narrower.", "4H-SiC": {"valence": -0.68, "conduction": 3.01}}}, "binding_energy_eV": {"against a free NH₂ radical": {"with both in charge 0": {"HSE06": 4.86, "HISS": 4.98, "r²SCAN": 4.88}, "at the valence edge": {"HSE06": 2.79, "HISS": 2.57, "r²SCAN": 3.38}, "at mid-gap": {"HSE06": 4.36, "HISS": 4.41, "r²SCAN": 4.68}, "at the conduction edge": {"HSE06": 4.83, "HISS": 4.93, "r²SCAN": 4.88}}}, "reaction_energy_at_mid-gap_eV": {"exchanging atoms with N₂ molecules and H₂ molecules": {"HSE06": -2.88, "HISS": -3.05, "r²SCAN": -3.2}, "from NH₃, giving off 1/2 H₂": {"HSE06": -1.77, "HISS": -1.83, "r²SCAN": -2.21}}, "effect on the gap of 4H-SiC": {"bare, it has a deep level in the gap; with the passivant, it is neutral across the gap": ["HSE06", "HISS", "r²SCAN"]}, "lowest_held_charges_as_the_Fermi_level_rises_through_that_gap": {"bare": {"HSE06": ["+1", "0", "−1"], "HISS": ["+1", "0", "−1"], "TASK": ["+1", "0"], "r²SCAN": ["+1", "0"]}, "passivated": {"HSE06": ["0"], "HISS": ["0"], "r²SCAN": ["0"]}}, "charge_transition_levels_eV": {"bare": {"+1/0": {"HSE06": 2.06, "HISS": 2.41, "TASK": 1.52, "r²SCAN": 1.5}, "0/−1": {"HSE06": 3.11, "HISS": 3.63, "TASK": 3.08, "r²SCAN": 2.72}}, "passivated": "No deep level was found."}, "agreement_of_the_functionals": {"spread_of_the_binding_energy_at_mid-gap": "0.32 eV, or 7% of HSE06's binding energy", "all_give_the_reaction_with_the_elements_one_sign": true, "all_give_one_effect_on_the_gap": true}, "bare_at_mid-gap_in_HSE06": [{"charge": "+1", "net_spin_moment_mu_B": 0, "atoms": [{"atom": "Si188", "bonds_angstrom": {"O274": 1.558, "O224": 1.594, "O276": 1.622, "O244": 1.756}, "bond_angles_degrees": [87.5, 101.1, 113.5, 114.1, 117.6, 117.8], "iao_charge": 1.84, "iao_charge_in_the_clean_stack": 1.55}], "new_bonds_angstrom": {"Si188–O244": 1.76}, "largest_move_of_a_host_atom_angstrom": {"within 5 Å": 0.95, "beyond": 0.1}, "included_correction_for_periodic_images_eV": 0.2}], "passivated_in_HSE06": [{"charge": "0", "net_spin_moment_mu_B": 0, "atoms": [{"atom": "N283", "bonds_angstrom": {"H285": 1.005, "H284": 1.005, "Si188": 1.674}, "bond_angles_degrees": [112.6, 119.6, 120.0], "iao_charge": -0.99}, {"atom": "H284", "bonds_angstrom": {"N283": 1.005}, "iao_charge": 0.31}, {"atom": "H285", "bonds_angstrom": {"N283": 1.005}, "iao_charge": 0.33}, {"atom": "Si188", "bonds_angstrom": {"O274": 1.612, "O276": 1.618, "O224": 1.668, "N283": 1.674}, "bond_angles_degrees": [105.5, 106.3, 106.5, 109.4, 112.0, 116.6], "iao_charge": 1.75, "iao_charge_in_the_clean_stack": 1.55}], "new_bonds_angstrom": {"Si188–N283": 1.67, "N283–H284": 1.01, "N283–H285": 1.0}, "largest_move_of_a_host_atom_angstrom": {"within 5 Å": 0.1, "beyond": 0.04}, "localised_orbitals": [{"eV": -0.88, "spin": "both", "filling": 1.0, "share_on_the_near_atoms": 0.89, "largest_shares": {"N283": 0.59}}], "included_correction_for_periodic_images_eV": 0.0, "near_atoms_angstrom": {"N283": [-0.15, 0.14, -0.05], "H285": [0.16, 0.98, 0.43], "H284": [-1.0, -0.22, 0.33], "Si188": [0.99, -0.89, -0.71], "O276": [2.39, -0.74, 0.09], "O274": [0.55, -2.44, -0.58], "O224": [1.35, -0.67, -2.32], "O259": [-2.5, -1.32, 0.86], "O245": [1.9, 2.14, -1.01], "O248": [-1.03, -1.43, -2.65], "O235": [-0.34, 2.31, -2.29], "Si218": [0.7, 3.15, -1.41], "O254": [-0.01, 3.6, -0.05], "Si205": [0.3, -1.04, -3.48], "Si193": [-3.03, -2.27, -0.38], "Si199": [-0.34, -3.72, -0.88], "O280": [-1.91, -3.36, -0.74], "Si203": [3.84, -0.88, -0.58], "Si212": [-3.27, -0.73, 2.17], "O281": [-3.39, -1.37, -1.69], "O275": [-2.37, -0.48, 3.5], "O231": [-3.85, 0.73, 1.75], "O244": [3.88, -2.17, -1.55]}}], "hydrogen's_vibrations_in_r²SCAN": {"charge": "0", "stretches_with_only_that_bond's_atoms_moving_per_cm": [{"bond": "N283–H285", "length_angstrom": 1.006, "with_H": {"harmonic": 3633, "anharmonic_fundamental": 3494}, "with_D": {"harmonic": 2654, "anharmonic_fundamental": 2580}}]}, "charges_tried_and_not_held_with_the_passivant": {"HSE06": {"+1": "a hole lay in the stack's own filled states, wholly or in part"}, "r²SCAN": {"+2": "a hole lay in the stack's own filled states, wholly or in part", "+1": "a hole lay in the stack's own filled states, wholly or in part"}}, "run_times": ["r²SCAN relaxation in our DFT code, 17 runs (281 to 284 atoms): 48 to 662 s each on 16 vCPUs (AMD EPYC, Intel Xeon).", "search of the defect's forms with the learned potential PET-MAD, 3 runs (281 to 284 atoms): 264 to 837 s each on 16 vCPUs (AMD EPYC).", "r²SCAN single point with a search for lower states in our DFT code, 5 runs (281 to 284 atoms): 100 to 171 s each on 16 vCPUs (AMD EPYC, Intel Xeon).", "r²SCAN rough single points on the proposed forms in our DFT code, 3 runs (281 to 284 atoms): 48 to 94 s each on 16 vCPUs (AMD EPYC, Intel Xeon, Intel Xeon 6975P-C).", "HSE06 relaxation in our DFT code, 3 runs (282 to 284 atoms): 221 to 4,213 s each on 16 vCPUs (AMD EPYC, Intel Xeon).", "HSE06 single point with a search for lower states in our DFT code, 4 runs (281 to 282 atoms): 29 to 39 s each on one H200.", "HSE06 relaxation in our DFT code, 3 runs (281 atoms): 17 to 24 s each on one H200.", "HISS single point with a search for lower states in our DFT code, 4 runs (281 to 282 atoms): 45 to 70 s each on one H200.", "TASK single point with a search for lower states in our DFT code, 4 runs (281 to 282 atoms): 84 to 143 s each on 16 vCPUs (AMD EPYC).", "relaxations with a learned potential, and not DFT, 2 runs (284 atoms): 8 to 17 s each on one shared H100.", "HSE06 single point with a search for lower states in our DFT code (284 atoms): 33 s on one H100.", "HISS single point with a search for lower states in our DFT code (284 atoms): 45 s on one H100.", "r²SCAN displacements of hydrogen in our DFT code (284 atoms): 299 s on 16 vCPUs (Intel Xeon 6975P-C)."]}